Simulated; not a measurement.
{"formula": "FeNi6Pt2", "space_group": "C2/m", "property": "electric field gradients and quadrupole couplings", "method": {"name": "r²SCAN", "program": "our DFT code", "known_error": "These runs use our DFT code's usual PAW data, as the ground state did."}, "notes": ["The gradients are for atoms at rest. Vzz is the tensor's principal value of largest size. A coupling is the size of eQVzz/h, for the isotope's tabulated quadrupole moment Q (Stone, IAEA, INDC(NDS)-0833, 2021). A site's number counts its element's sites in the structure's order.", "Spin–orbit coupling is left out, which can move the gradients at and beside Pt. In our tests it moved some heavy elements' by next to nothing, and Bi's in Bi₂Se₃ by over half.", "We haven't compared a gradient at Pt with measurement, so the known error doesn't cover it.", "The gradients are those of the magnetic state, whose order, uneven filling of the orbitals or slight distortion can give a site a gradient or an asymmetry that the structure's symmetry forbids. Where it makes a site's atoms differ, the largest is given. An NQR line leaves out the hyperfine field of that order, which would split it.", "The remaining notes are on the crystal's structure and ground state.", "r²SCAN puts the magnetic metals Cr, Fe and Co too low in energy beside many of their compounds, so one that has been made can seem unstable, most of all where that element is among its competing phases.", "r²SCAN can give a metal moments that are too large, or that the real one lacks, and can choose the wrong order."], "caution": "Some of these results are doubtful; see the notes after them.", "values": {"sites": {"Fe": {"Vzz_1e21_V_per_m2": 0.62, "asymmetry": 0.4}, "Ni1": {"Vzz_1e21_V_per_m2": 1.61, "asymmetry": 0.73, "isotope": "61Ni", "quadrupole_coupling_size_MHz": 6.32, "highest_NQR_line_MHz": 3.43}, "Ni2": {"Vzz_1e21_V_per_m2": -1.55, "asymmetry": 0.63, "isotope": "61Ni", "quadrupole_coupling_size_MHz": 6.09, "highest_NQR_line_MHz": 3.24}, "Ni3": {"Vzz_1e21_V_per_m2": 3.23, "asymmetry": 0.02, "isotope": "61Ni", "quadrupole_coupling_size_MHz": 12.6, "highest_NQR_line_MHz": 6.33}, "Pt": {"Vzz_1e21_V_per_m2": -5.43, "asymmetry": 0.27, "Vzz_axis": "at 55° to its shortest bond (to Ni)"}}}, "structure": {"cell": {"a": 8.19, "b": 3.594, "c": 7.703, "beta": 109.32}, "sites": [["Fe", "2a", 0, 0, 0], ["Ni", "4i", 0.0039, 0, 0.6837], ["Ni", "4i", 0.3316, 0, 0.1029], ["Ni", "4i", 0.343, 0, 0.791], ["Pt", "4i", 0.3324, 0, 0.4331]], "relaxed_in": "r²SCAN", "starting_structure": "a calculated one from the Alexandria database"}, "ground_state": {"method": "r²SCAN", "program": "our DFT code", "energy_above_hull_meV_per_atom": 58, "magnetic_order": "ferromagnetic"}, "notes_on_the_results": {"notes": ["By Löwdin's projections in our DFT code, Pt's d orbitals hold 9.05 electrons, and dxy + dx²−y² − (dxz + dyz)/2 − dz² is +0.04, with z along the axis of Vzz. These counts move charge from anions to cations, so they compare only between sites with like neighbours, and to about 0.03 electron. A positive imbalance makes Vzz more positive, but uneven p orbitals, which aren't counted, often outweigh it.", "The gradient at Pt is what is left of large parts that cancel.", "The gradient at Ni1, Ni2 and Ni3 is less sure than the known error says. In our repeats of gradients over 0.3 × 10²¹ V/m² that passed our other checks, our DFT code's and VASP's sizes differed by over a quarter at 17 of 48 sites of Ni, against 4% of the sites of most other elements.", "At Fe, Ni1, Ni2 and Ni3, a coarser mesh of k-points may change the gradient by up to a quarter, or by 0.04 × 10²¹ V/m² where it is small."]}, "run_times": {"this_property": ["Our DFT code, r²SCAN single point with electric field gradients (9 atoms, 3,888 k-points, spin-polarised): 6.2 min on 16 vCPUs (Intel Xeon).", "Our DFT code, r²SCAN single point with electric field gradients on a coarser k-mesh as a check (9 atoms, 1,944 k-points, spin-polarised): 2.3 min on 16 vCPUs (Intel Xeon).", "Our DFT code, r²SCAN single point (9 atoms, 864 k-points, spin-polarised): 85 s on 16 vCPUs (AMD EPYC).", "Together these used 2.6 vCPU-hours."]}}